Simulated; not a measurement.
{"formula": "Cs3Pb2Cl7", "space_group": "I4/mmm", "property": "electric field gradients and quadrupole couplings", "method": {"name": "r²SCAN+rVV10", "program": "dft", "known_error": "In our tests on 74 crystals, 83 quadrupole couplings of various elements lay typically 10% from the measured ones, and within 25% four times in five, though small ones can be far off."}, "notes": ["The gradients are for atoms at rest. Vzz is the tensor's principal value of largest size. A coupling is the size of eQVzz/h, for the isotope's tabulated quadrupole moment Q (Stone, IAEA, INDC(NDS)-0833, 2021). A site's number counts its element's sites in the structure's order.", "Spin–orbit coupling is left out, which can move the gradients at and beside Pb. In our tests it moved some heavy elements' by next to nothing, and Bi's in Bi₂Se₃ by over half.", "We haven't compared a gradient at Pb with measurement, so the known error doesn't cover it.", "The remaining notes are on the crystal's structure and ground state.", "Without spin–orbit coupling, the gap in r²SCAN+rVV10 of a halide of Tl or Pb is typically about 10% too narrow.", "With spin–orbit coupling a gap in r²SCAN+rVV10 is usually too narrow, so it needn't be nearer the real one than the gap without."], "values": {"sites": {"Cs1": {"Vzz_1e21_V_per_m2": 1.41, "asymmetry": 0.0, "isotope": "133Cs", "quadrupole_coupling_size_MHz": 0.117, "highest_NQR_line_MHz": 0.025}, "Cs2": {"Vzz_1e21_V_per_m2": -4.21, "asymmetry": 0.0, "isotope": "133Cs", "quadrupole_coupling_size_MHz": 0.35, "highest_NQR_line_MHz": 0.075}, "Pb": {"Vzz_1e21_V_per_m2": -4.32, "asymmetry": 0.0}, "Cl1": {"Vzz_1e21_V_per_m2": 7.45, "asymmetry": 0.0, "Vzz_axis": "along c (towards a neighbouring Pb)", "isotope": "35Cl", "quadrupole_coupling_size_MHz": 14.7, "highest_NQR_line_MHz": 7.36}, "Cl2": {"Vzz_1e21_V_per_m2": 4.14, "asymmetry": 0.0, "Vzz_axis": "along c (towards a neighbouring Pb)", "isotope": "35Cl", "quadrupole_coupling_size_MHz": 8.17, "highest_NQR_line_MHz": 4.08}, "Cl3": {"Vzz_1e21_V_per_m2": 7.44, "asymmetry": 0.13, "Vzz_axis": "at right angles to c (towards a neighbouring Pb)", "isotope": "35Cl", "quadrupole_coupling_size_MHz": 14.7, "highest_NQR_line_MHz": 7.37}}}, "structure": {"cell": {"a": 5.61, "c": 28.218}, "sites": [["Cs", "2a", 0, 0, 0], ["Cs", "4e", 0, 0, 0.18], ["Pb", "4e", 0, 0, 0.399], ["Cl", "2b", 0, 0, 0.5], ["Cl", "4e", 0, 0, 0.2992], ["Cl", "8g", 0, 0.5, 0.0954]], "relaxed_in": "r²SCAN+rVV10", "starting_structure": "a calculated one from the Alexandria database"}, "ground_state": {"method": "r²SCAN+rVV10", "program": "dft", "energy_above_hull_meV_per_atom": 25, "magnetic_order": "none"}, "notes_on_the_results": {"notes": ["By Löwdin's projections, Cl1's p orbital along the axis of Vzz holds 1.72 electrons, and the two across it 1.90 each on average; Cl2's p orbital along the axis of Vzz holds 1.76 electrons, and the two across it 1.89 each on average; Cl3's p orbital along the axis of Vzz holds 1.71 electrons, and the two across it 1.88 each on average. These counts move charge from anions to cations, so they compare only between sites with like neighbours, and to about 0.03 electron. In our tests an imbalance of under 0.2 electron followed the gradient poorly."]}, "run_times": {"this_property": ["r²SCAN+rVV10 single point with electric field gradients (12 atoms, 100 k-points): 22 s on 4 vCPUs (Intel Xeon).", "r²SCAN+rVV10 single point (12 atoms, 100 k-points): 39 s on 4 vCPUs (Intel Xeon).", "Together these used 4.1 vCPU-minutes."]}}